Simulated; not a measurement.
{"film": "amorphous Ga–Zn oxide (Ga:Zn = 1:5)", "defect": "an oxygen vacancy", "method": "Plane-wave PAW DFT in VASP 6.6.1, with the potentials In_d, Ga_d_GW, Zn, O and H, at 450 eV, in a periodic amorphous cell of about 72 metal atoms, made self-consistent at the one k-point (¼, ¼, ¼). Each run begins with a rough one in PBEsol, which in a charged cell gives a BRMIX warning, as it starts from neutral atoms. Every run is a single point at a structure that r²SCAN relaxed in our DFT code, in a cell that a learned potential had quenched. A defect's structure is a minimum from a search about one site. It needn't be the lowest there, nor its charge the stable one. The cell has one defect for about 100 O, and a uniform background cancels any charge. Its O are matched to the perfect film's by the least movement, which also names any vacant site, and a distance from the defect is from the nearest of that site and its H. r²SCAN and LAK are meta-GGAs, and HSE06 is a screened hybrid. A shift is a core electron's binding energy, as XPS sees it, less its element's mean in the perfect cell. An initial-state shift has no hole, and is that of the depth of r²SCAN's 1s level, for the metals too. A shift with the hole comes from the cost in total energy of taking an electron from one atom's O 1s, In 3d, Ga 2p or Zn 2p shell and out of the cell, while the valence electrons relax, without spin, and the atoms and the other core electrons are held. That cost less the 1s level's depth is set against its mean over eight O, or two atoms of that metal, drawn at random from the perfect cell, and the difference is added to the initial-state shift. A defect's cell is aligned with the perfect one on the levels of the half of the atoms that lie furthest from the defect. The atoms described are any hydroxyl's O, the nearest metal to any H on metal and, where electrons are trapped, the nearby metal or pair of metals whose spheres gain most s electrons in r²SCAN. Beside an H, those must also match the metals that hold the electrons in our DFT code. If that leaves no O or no metal, the most changed one is added, which is that within 4 Å whose 1s level the defect moves most, up or down. In, Ga and Zn count as bonded to O within 2.65, 2.35 and 2.5 Å, and to H within 2.45, 2.2 and 2.25, and H to O within 1.3.", "film's_making": "The film is modelled by 7 cubic, periodic and stoichiometric cells of 150 atoms, with no surface and no hydrogen of their own. A learned potential cooled each from a melt, at 30 K/ps from 1,900 to 700 K, at no pressure. Most compositions were cooled more slowly, but those like this one then tend to crystallise. 1 more of this film's cells was dropped for beginning to crystallise. r²SCAN relaxed the cells to zero pressure, though a cube keeps a shear stress of about 1 GPa, and aged them: it put a vacancy (neutral, and +2) or a proton at each O, or a hydride beside each metal atom, relaxed, undid that and relaxed again, and kept any form that was over 0.04 eV lower with no O–O or metal–metal bond. A wider search can still find lower ones. A sputtered or ALD film isn't made so, and its structure may differ.", "known_errors": "An initial-state shift can have the wrong sign beside a defect: in our first 450 or so defects, r²SCAN's hole added 0.4 to 1.0 eV at a hydroxyl, and took 0.3 to 1.0 eV from a metal with trapped electrons, 0.2 ± 0.1 from a hydride's metal and 0.1 ± 0.2 from an O beside a vacancy. Beside a charged defect that was alone, with no free carriers, the shifts would be roughly 0.2 eV higher for each positive charge and lower for each negative one, which can be 100% of them, and that isn't added. The few drawn atoms leave the zero of the shifts with a hole unsure by about 0.04 eV, or 8% of a shift of 0.5 eV. In five defects' cells, a cutoff of 600 eV or four k-points moved r²SCAN's shifts by at most 0.01 eV, or 2% of their mean size. Between gases, such shifts were within about 5% of those of PySCF with all electrons, though each metal had only two or three gases. No larger cell was tried, and no second code has repeated a film.", "lab_check": "Against hydroxyls' measured O 1s shifts in eight crystalline hydroxides and oxyhydroxides, r²SCAN's were 14% (0.16 eV) off on average, mostly too small, which passes our bar of 25%. LAK's and HSE06's were 12% off. In amorphous InGaZnO₄, ZnGa₂O₄ and ZnAl₂O₄, seven separations of O 1s from a metal's line, less the same in that metal's own oxide, were 92% (0.23 eV) off in r²SCAN, which misses that bar, though the sources themselves scatter by 0.1 to 0.3 eV. The shifts of metal–metal bonds in GaSe and InSe had the right sign and were 33% too small, but are too few for a test. No shift at a vacancy or a hydride was checked.", "series": "XPS shifts: oxygen vacancies in amorphous Ga–Zn oxide (Ga:Zn = 1:5)", "cell": {"name": "cell 4, site 130", "atoms_with_no_defect": "Ga12 Zn60 O78", "side_Å": 12.46, "film's_density_g/cm³": 5.27}, "charge": "0", "metals_about_the_vacant_site_in_the_perfect_film": "GaZn3", "atoms_within_4_Å_of_the_defect_or_described_below,_by_their_numbers_in_this_cell,_xyz_in_Å": "the vacant site: 0.00 0.00 0.00; Zn 18: -0.19 -0.26 -1.55; Ga 6: -0.95 -1.18 0.55; O 81: 0.59 -1.68 1.53; Zn 52: 2.19 -0.82 0.35; Zn 70: -0.38 2.34 0.58; O 106: 2.58 0.40 -1.11; O 100: 0.45 1.13 -2.74; O 131: -0.26 -1.91 -2.48; O 114: -2.19 -1.08 1.98; Ga 8: 1.77 1.97 -1.71; O 109: 1.23 2.92 -0.24; O 134: -2.22 2.30 -0.01; O 82: -0.43 1.97 2.48; O 119: -1.87 -2.79 0.10; O 74: 2.75 -0.32 2.14; O 87: 2.19 -2.76 -0.43; Ga 11: 1.59 -1.43 3.13; Zn 17: -3.66 -0.06 1.40; Zn 56: 1.04 -3.23 -2.04; Zn 54: 1.44 -3.53 1.15", "atoms": [{"line": "O 1s of atom 74", "is": "the most changed O within 4 Å", "neighbours_(and_how_many_O_each_metal_has)": "Zn at 1.89 Å (4 O), Ga at 1.90 Å (5 O), Zn at 1.94 Å (4 O)", "from_the_defect_Å": 3.5, "in_the_perfect_film": "Ga at 1.85 Å (4 O), Zn at 1.93 Å (4 O), Zn at 1.93 Å (4 O)", "moved_from_there_Å": 0.12, "initial-state_shift_in_r²SCAN_eV": -0.51, "of_which_the_change_from_the_perfect_film_eV": -0.43, "shift_with_the_hole_eV": {"r²SCAN": -0.45, "LAK": -0.45, "HSE06": -0.46}}, {"line": "Ga 2p of atom 6", "is": "a metal with a share of the trapped electrons", "neighbours": "O at 1.89, 1.90 and 1.90 Å; nearest metal Zn at 2.42 Å", "from_the_defect_Å": 1.62, "in_the_perfect_film": "O at 1.83, 1.84, 1.85 and 1.86 Å; nearest metal Zn at 2.84 Å", "moved_from_there_Å": 0.38, "s_electrons_gained_in_r²SCAN": 0.1, "initial-state_shift_in_r²SCAN_eV": 0.12, "of_which_the_change_from_the_perfect_film_eV": -0.11, "shift_with_the_hole_eV": {"r²SCAN": -0.33, "LAK": -0.33, "HSE06": -0.37}}, {"line": "Zn 2p of atom 18", "is": "a metal with a share of the trapped electrons", "neighbours": "O at 1.90 and 1.94 Å; nearest metal Ga at 2.42 Å", "from_the_defect_Å": 1.59, "in_the_perfect_film": "O at 1.84, 1.88, 1.96 and 2.46 Å; nearest metal Ga at 2.85 Å", "moved_from_there_Å": 0.53, "s_electrons_gained_in_r²SCAN": 0.07, "initial-state_shift_in_r²SCAN_eV": 1.0, "of_which_the_change_from_the_perfect_film_eV": 0.59, "shift_with_the_hole_eV": {"r²SCAN": 0.41, "LAK": 0.36, "HSE06": 0.36}}], "other_atoms_within_4_Å": {"columns": "the atom (and its neighbours), its distance from the defect in Å, its initial-state shift in r²SCAN, and the change in that from the perfect film, in eV", "rows": ["O 81 (Ga2Zn2, was Ga2Zn) 2.35 -0.02 0.07", "Zn 52 (4 O) 2.36 0.28 0.02", "Zn 70 (3 O, was 4 O) 2.44 0.49 0.72", "O 106 (GaZn2, was GaZn3) 2.84 0.07 -0.10", "O 100 (Ga2Zn) 3.00 0.14 0.01", "O 131 (Zn3) 3.14 -0.61 -0.42", "O 114 (GaZn3) 3.14 0.15 -0.16", "Ga 8 (4 O) 3.16 -0.05 0.02", "O 109 (GaZn2) 3.18 -0.01 0.15", "O 134 (GaZn2) 3.19 0.25 0.18", "O 82 (Zn4) 3.20 0.04 0.11", "O 119 (Ga2Zn) 3.36 -0.21 -0.31", "O 87 (Zn4) 3.55 0.17 -0.22", "Ga 11 (5 O, was 4 O) 3.79 0.10 0.01", "Zn 17 (3 O) 3.92 0.60 -0.04", "Zn 56 (4 O) 3.96 -0.25 -0.16", "Zn 54 (4 O, was 3 O) 3.98 0.53 -0.15"]}, "initial-state_shifts_in_r²SCAN_of_the_cell's_77_O": {"mean_change_from_the_perfect_film_of_the_11_within_4_Å_eV": -0.1, "greatest_eV": {"here": 0.66, "at_the_same_sites_in_the_perfect_film": 0.91}, "number_over_+0.8_eV": {"here": 0, "at_the_same_sites_in_the_perfect_film": 1}}, "mean_seconds_for_one_hole_on_16_vCPUs,_with_the_last_two_starting_from_r²SCAN's_orbitals": {"the start in PBEsol": 255, "r²SCAN": 298, "LAK": 377, "HSE06": 2443}, "run_times": ["r²SCAN ground state, with core levels and field gradients, in VASP, 2 runs (149 to 150 atoms): 427 to 489 s each on 16 vCPUs (AMD EPYC, Intel Xeon).", "single points with a core hole in r²SCAN, then LAK, then HSE06, in VASP, 3 runs (149 atoms): 3,126 to 3,505 s each on 16 vCPUs (AMD EPYC, Intel Xeon).", "LAK ground state, with core levels and field gradients, in VASP (149 atoms): 505 s on 16 vCPUs (Intel Xeon).", "HSE06 ground state, with core levels and field gradients, in VASP (149 atoms): 3,540 s on 16 vCPUs (Intel Xeon)."]}